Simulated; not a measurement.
{"formula": "CaNi2Ge2", "space_group": "I4/mmm", "property": "Bader charges", "method": {"name": "r²SCAN, with Bader's analysis of the density", "program": "our DFT code", "known_error": "In our tests on over 100 crystals, our DFT code's and VASP's mean charges of an element differed by 0.01 e in the median, and by about 0.3 e at most, in perchlorates, where our DFT code's match a calculation with all the electrons."}, "notes": ["A Bader charge is not an oxidation state: in a salt it's usually smaller, and in an alloy it also counts how the atoms share the space.", "Our own script averages the atoms' charges, and gives any maximum of the density on a bond between two like atoms of a non-metal or metalloid to those atoms.", "Electrons between the atoms, as in an electride, count as an atom's unless the density has a maximum there."], "values": {"mean_charges_e": {"Ca": 1.41, "Ni": -0.3, "Ge": -0.41}, "mean_basin_volumes_Å3": {"Ca": 13.2, "Ni": 14.6, "Ge": 19.7}}, "structure": {"cell": {"a": 4.049, "c": 9.97}, "sites": [["Ca", "2a", 0, 0, 0], ["Ni", "4d", 0, 0.5, 0.25], ["Ge", "4e", 0, 0, 0.3681]], "relaxed_in": "r²SCAN", "starting_structure": "a calculated one from the Materials Project"}, "ground_state": {"method": "r²SCAN", "program": "our DFT code", "energy_above_hull_meV_per_atom": 0, "magnetic_order": "none"}, "run_times": {"this_property": ["Our DFT code, r²SCAN single point with Bader charges (5 atoms, 1,125 k-points): 10 s on 4 vCPUs (AMD EPYC)."]}}